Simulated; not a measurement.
{"formula": "La2Ir4As3P", "space_group": "P-4m2", "property": "plasma frequency and Fermi velocity", "method": {"name": "r²SCAN", "program": "The DFT code and BoltzTraP2 26.3.1", "known_error": "In our tests on 28 metals, its plasma frequencies missed the measured ones by 13% in the median and were mostly too high, most of all in the magnets Fe and FeSn, at 1.7 and 2.6 times the measured."}, "notes": ["BoltzTraP2 interpolated the bands from 288 irreducible k-points. The sums over the Fermi surface are at 300 K, without spin–orbit coupling. The plasma frequency is Drude's, unscreened. All electrons are taken to have one mean free path λ, which isn't calculated. Correlations that make electrons heavier are left out."], "values": {"plasma_frequency_eV": 3.29, "rms_fermi_velocity_1e5_m_per_s": 4.47, "resistivity_times_mean_free_path_1e-16_ohm_m2": 21.4, "lowest_plasma_frequency_eV": 2.44, "highest_plasma_frequency_eV": 3.65, "resistivity_times_mean_free_path_along_best_axis_1e-16_ohm_m2": 17.4, "resistivity_times_mean_free_path_along_worst_axis_1e-16_ohm_m2": 39.4}, "structure": {"cell": {"a": 4.295, "c": 9.916}, "sites": [["La", "2g", 0, 0.5, 0.2586], ["Ir", "1a", 0, 0, 0], ["Ir", "1b", 0.5, 0.5, 0], ["Ir", "2g", 0, 0.5, 0.6085], ["As", "1c", 0.5, 0.5, 0.5], ["As", "2g", 0, 0.5, 0.8596], ["P", "1d", 0, 0, 0.5]], "relaxed_in": "r²SCAN", "starting_structure": "a calculated one from the Alexandria database"}, "ground_state": {"method": "r²SCAN", "program": "dft", "energy_above_hull_meV_per_atom": 15, "magnetic_order": "none"}, "notes_on_the_results": {"notes": ["The plasma frequency is 3.65 eV in the ab plane and 2.44 along c, with a root mean square of 3.29. On their own k-mesh, these sums have 0.38 states per eV and atom at the Fermi level.", "The resistivity times λ is 17.4 × 10⁻¹⁶ Ω m² in the ab plane and 39.4 along c, with a harmonic mean of 21.4."]}, "run_times": {"this_property": ["r²SCAN single point with band energies (10 atoms, 256 k-points, bands at 50 k-points): 33 s on 4 vCPUs (AMD EPYC).", "r²SCAN single point with band energies, 4 runs (10 atoms, 256 k-points): from 16 s (bands at 126 k-points) to 34 s (bands at 320 k-points) on 16 vCPUs (AMD EPYC), summing to 1.8 min.", "BoltzTraP2, band interpolation and Boltzmann transport, 3 runs (10 atoms, 6 bands): from 3 s (50 irreducible k-points) to 5 s (288 irreducible k-points) on 4 vCPUs (Intel Xeon), summing to 12 s.", "Together these used 31 vCPU-minutes."]}}